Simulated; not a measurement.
{"formula": "Ti3O(PO4)3", "space_group": "P2_1/m", "property": "band gap and magnetic moments under pressure", "method": {"name": "r²SCAN+U (U = 1.4 eV on Ti), from cells of slightly less and more volume with the shape and atoms relaxed, at 0 K", "program": "dft", "known_error": "In our tests of r²SCAN on nine mostly stiff crystals without moments, the gap's dE/d ln V was on average 1.0 eV from the measured one and its dE/dP 7 meV per GPa, though a soft crystal's error per GPa can be many times that, and those tests say nothing of a magnet's slopes."}, "notes": ["The remaining notes are on the crystal's structure and ground state.", "r²SCAN+U can choose the wrong magnetic order, or give one to a crystal that really has none.", "A U can give moments to a compound with one d electron that really has none, as it does the metal SrVO₃, and VO₂, whose ions really pair."], "caution": "Some of these results are doubtful; see the notes after them.", "structure": {"cell": {"a": 7.674, "b": 6.349, "c": 10.287, "beta": 97.98}, "sites": [["Ti", "2a", 0, 0, 0], ["Ti", "2e", 0.2103, 0.25, 0.5568], ["Ti", "2e", 0.6464, 0.25, 0.8139], ["P", "2e", 0.2635, 0.25, 0.2311], ["P", "2e", 0.3002, 0.25, 0.8749], ["P", "2e", 0.7837, 0.25, 0.5196], ["O", "2e", 0.0909, 0.25, 0.1315], ["O", "2e", 0.2142, 0.25, 0.3731], ["O", "2e", 0.3379, 0.25, 0.7285], ["O", "2e", 0.4913, 0.25, 0.9448], ["O", "2e", 0.6655, 0.25, 0.6248], ["O", "2e", 0.8628, 0.25, 0.9009], ["O", "2e", 0.9818, 0.25, 0.5847], ["O", "4f", 0.1992, 0.0534, 0.903], ["O", "4f", 0.2451, 0.5518, 0.5643], ["O", "4f", 0.3682, 0.0541, 0.2087]], "relaxed_in": "r²SCAN+U (U = 1.4 eV on Ti)", "starting_structure": "a calculated one from the Materials Project"}, "values": {"gap_slope_with_pressure_meV_per_GPa": -25.9, "gap_slope_with_log_volume_eV": 1.24, "least_direct_gap_slope_with_log_volume_eV": 1.17, "log_moment_slope_with_log_volume": 0.11, "hydrostatic_bulk_modulus_GPa": 47.9}, "ground_state": {"method": "r²SCAN+U", "program": "dft", "energy_above_hull_meV_per_atom": 33, "band_gap_eV": 1.07, "magnetic_order": "antiferromagnetic"}, "notes_on_the_results": {"notes": ["With 2% less and more volume (steps of 0.02 in ln V), and the shape and atoms relaxed, in the same magnetic order, the pressure changes by +1.12 and −0.80 GPa, which is a bulk modulus of 47.9 GPa. Each 1% of volume changes a by 0.51%, b by 0.11% and c by 0.31%, and the angles too.", "The r²SCAN+U gap changes by −25 meV when squeezed and by +25 meV when stretched, so dE/d ln V is 1.24 eV and dE/dP is −25.9 meV per GPa.", "The least direct gap changes by −23 meV when squeezed and by +23 meV when stretched, so its dE/d ln V is 1.17 eV and its dE/dP is −24.5 meV per GPa.", "The integral of the spin density's size, which is 0.06 μB per atom, changes by −0.24% when squeezed and by +0.20% when stretched, so d ln m/d ln V is 0.11.", "Its elastic constants didn't settle whether the structure is mechanically stable, and these results are for it with its symmetry kept."]}, "run_times": {"this_property": ["r²SCAN+U relaxation in a fixed cell, 7 runs (38 atoms, 72 k-points, spin-polarised): from 83 s (4 steps) to 4.1 min (8 steps) on 16 vCPUs (AMD EPYC), summing to 21 min.", "r²SCAN+U single point with band energies, 3 runs (38 atoms, 72 k-points, spin-polarised): from 53 s (bands at 54 k-points) to 67 s (bands at 53 k-points) on 16 vCPUs (AMD EPYC), summing to 3.0 min.", "Together these used 6.5 vCPU-hours."]}}